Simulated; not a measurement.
{"formula": "SrBiO2Br", "space_group": "Cmcm", "property": "point defect", "of": {"defect": "N on O's site"}, "method": {"name": "DD-RSH-CAM supercell at one k-point, with the atoms held where r²SCAN left them after a search in PBEsol, and corrected for its size", "program": "VASP 6.6.1, with our DFT code for the band gap and the permittivities, and pydefect 0.10.1 for the correction", "known_error": "Four deep acceptors' levels were 0.4 to 1.2 eV deeper than measured."}, "notes": ["Charges from +3 to −1 were calculated, in a supercell of 60 atoms whose images lie 11.3 Å apart. There, at one mean-value k-point, away from Γ, VASP relaxed 17 defect structures with PBEsol, and then, with r²SCAN, the best at each charge that the defect held. A relaxation stops, often at its first step in the second functional, once it is predicted to gain under 4 meV more in the first or 8 meV in the second, and that gain is counted. One that runs out of steps may have up to 50 meV left. The size correction (after Kumagai and Oba) uses a static permittivity of 9.1 to 16.6 by axis.", "The remaining notes are on the crystal's structure and ground state.", "With spin–orbit coupling a gap in r²SCAN is usually too narrow, so it needn't be nearer the real one than the gap without."], "caution": "Some of these results are doubtful; see the notes after them.", "structure": {"cell": {"a": 5.8, "b": 12.925, "c": 5.674}, "sites": [["Sr", "4c", 0, 0.1029, 0.25], ["Bi", "4c", 0, 0.4217, 0.25], ["O", "8e", 0.268, 0, 0], ["Br", "4c", 0, 0.7555, 0.25]], "relaxed_in": "r²SCAN", "starting_structure": "a measured one from the Crystallography Open Database"}, "values": {"host_band_gap_eV": 5.27, "stable_charges": null, "transition_levels": [{"charges": "+3/+2", "above_valence_band_eV": 1.02, "below_conduction_band_eV": 4.25}, {"charges": "+2/0", "above_valence_band_eV": null, "below_conduction_band_eV": null}, {"charges": "0/-1", "above_valence_band_eV": 2.32, "below_conduction_band_eV": 2.95}]}, "ground_state": {"method": "r²SCAN", "program": "our DFT code", "energy_above_hull_meV_per_atom": 0, "magnetic_order": "none"}, "notes_on_the_results": {"notes": ["VASP then ran DD-RSH-CAM on five of the defect's structures and on the perfect cell, with the atoms held. Those are the states that were stable in r²SCAN or might become so, and the hybrid hasn't tested any other charge. The valence-band top is the perfect cell's highest level, moved by r²SCAN's step from its k-point to the true top, and the gap of 5.3 eV is DD-RSH-CAM's by our DFT code. These values leave out spin–orbit coupling, which narrows the ground state's gap by 0.23 eV. DD-RSH-CAM's share of exact exchange falls from 100% at short range to 24% at long range, which is the inverse of the crystal's electronic permittivity, and is half way between at 0.4 Å.", "The study in r²SCAN has these doubts. The closed shell at a charge of +1 came out unstable beside a stable open one, from whose structure it wasn't started. So a lower form or spin of it may have been missed, and its energy and levels aren't settled. The hybrid ran only on its structures, so a level beside a charge of +1 isn't settled here either.", "As the Fermi level rises through the gap, the defect's charge seems to go from +3 to +2, then 0, then −1. (+3/+2) lies 1.02 eV above the valence-band top and 4.25 eV below the conduction-band bottom. (+2/0) isn't settled, and came out 1.98 eV above the valence-band top and 3.30 eV below the conduction-band bottom. It takes more than one electron at once (negative U), and there the charge +1 lies 0.53 eV higher. (0/−1) lies 2.32 eV above the valence-band top and 2.95 eV below the conduction-band bottom.", "Counting from the valence-band top, the study from r²SCAN's energies, in HSE06's gap of 4.3 eV, has (+3/+2) at 0.24 eV; (+2/0) at 1.10 eV; (0/−1) at 1.54 eV. That puts (+3/+2) 4.01 eV, (+2/0) 3.16 eV and (0/−1) 2.71 eV below HSE06's conduction-band bottom. Not all of that study's levels are settled.", "At a charge of −1, it has 2 Bi at 2.14 Å and 2 Sr at 2.48 Å, where O had 2 Bi at 2.20 Å and 2 Sr at 2.49 Å. At a charge of 0, with one unpaired electron and 78% of the atoms' spin on one N, it has 2 Bi at 2.22 Å and 2 Sr at 2.57 Å, where O had 2 Bi at 2.20 Å and 2 Sr at 2.49 Å. At a charge of +2, with one unpaired electron and 90% of the atoms' spin on one N and one O, it has 1 O at 1.33 Å and 2 Bi at 2.26 Å, where O had 2 Bi at 2.20 Å and 2 Sr at 2.49 Å (of which 2 Sr are now 3.79 Å away), and lies 1.5 Å off the site. At a charge of +3, with two unpaired electrons and 87% of the atoms' spin on one N and one O, it has 1 O at 1.24 Å, where O had 2 Bi at 2.20 Å and 2 Sr at 2.49 Å (of which 2 Sr are now 3.89 Å away and 2 Bi are now 2.43 Å away), and lies 1.6 Å off the site.", "At a charge of +3, DD-RSH-CAM leaves a force of 0.8 eV/Å, net of any in the perfect cell, on an atom, so that state might gain up to some tenths of an eV by relaxing.", "No charge more positive than +3 was calculated, though it may reach one, so a level may be missing. Each charge's spin was chosen at a k-point that splits degenerate levels, and in PBEsol unless another came close there, so a higher one may be the true one. Only the nearest neighbours are listed, so longer bonds may be left out.", "In the study in r²SCAN, the last hole at a charge of +3 is bound hardly more deeply, if at all, than one that traps itself in the perfect crystal, which gains perhaps 0.29 eV with its self-interaction avoided. So it may belong or pass to the host, and that charge may not be stable. In our tests on nine oxides of Zn, Cd or main-group metals, DD-RSH-CAM's gap was always wider than the measured one, by 0.7 eV on average. So this gap may be too wide, and levels may lie nearer one edge or both than is given.", "The remaining notes are on the crystal's structure and ground state.", "Without spin–orbit coupling, a wide gap in r²SCAN of an oxide of Bi is typically within about 10% of the measured edge of absorption."]}, "run_times": {"this_property": ["Our DFT code, r²SCAN DFPT permittivity and Born charges with their ground state (10 atoms, 48 k-points, further k-points of its own for the field's response): 11 s on 16 vCPUs (AMD EPYC).", "Our DFT code, RPA@r²SCAN dielectric matrix at one q-point with its ground state (10 atoms, 4 k-points, 887 empty bands, 150 eV screening cutoff): 32 s on 16 vCPUs (Intel Xeon).", "Our DFT code, DD-RSH-CAM single point (10 atoms, 36 k-points): 38 s on 16 vCPUs (Intel Xeon).", "Our DFT code, DD-RSH-CAM's screened stand-in single point with band energies (10 atoms, 36 k-points, bands at 2 k-points): 49 s on 16 vCPUs (Intel Xeon).", "Our DFT code, r²SCAN single point (10 atoms, 48 k-points): 7 s on 4 vCPUs (AMD EPYC).", "Our DFT code, HSE06 single point with band energies (10 atoms, 36 k-points, bands at 2 k-points): 43 s on 16 vCPUs (Intel Xeon).", "Our DFT code, r²SCAN single point with band energies (10 atoms, 90 k-points, bands at 4 k-points): 9 s on 4 vCPUs (Intel Xeon).", "Our DFT code, r²SCAN DFPT Γ-point phonons, permittivity and Born charges with their ground state (10 atoms, 48 k-points, further k-points of its own for the field's response): 22 s on 16 vCPUs (AMD EPYC).", "pydefect, finite-size charge corrections, 22 runs: 1 to 3 s each on 4 vCPUs, summing to 44 s.", "Its runs, timed or not, include those on the perfect crystal, and the semilocal search for the defect's structures."]}}